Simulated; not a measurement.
{"guest": "B", "face": "C54-TiSi₂(111)", "about": "B on the face and between the atoms under it. That bears on whether it gathers at the face of a growing film of TiSi2, or is buried in it. The face was cut from the crystal with a = 4.81, b = 8.27, c = 8.54 Å, with Si outermost.", "coverage": "1 B atom in the cell, or 1.5 on each nm²", "method": "Plane-wave PAW DFT in VASP 6.6.1, with its usual datasets at 450 eV. rev-vdW-DF2 made the structures, from the proposals of the learned potential PET-MAD. RPBE, BEEF-vdW and r²SCAN+rVV10 are single points on those, with all lengths scaled to each one's own lattice. The face is an ideal one, in a small cell with no other defect, and energies are electronic unless they say otherwise. The slab is Ti18Si36, 10.6 Å thick with its lowest 15 atoms held, in a cell of 0.68 nm² by 24.4 Å. Its k-mesh is 3×2 shifted for structures and 5×4 shifted for energies, which are extrapolated from a Gaussian smearing of 0.2 eV, and have a dipole correction. The slab's runs have no spin, and each state was tested for a magnet from one start in rev-vdW-DF2. As the clean slab relaxed, an atom moved by 1.07 Å from the ideal cut. Against rev-vdW-DF2's, lengths are +0.7% in RPBE, -0.1% in BEEF-vdW, -0.4% in r²SCAN+rVV10. A depth is measured from the surface that a ball of radius 4 Å traces as it rolls over the film's nuclei. An atom is on the face where that is negative, shallow down to 2.15 Å, and deep from there to 4.3 Å.", "search": "PET-MAD relaxed 224 starts of the atom, on the face and under it, and found 17 minima that leave the other atoms on their sites. DFT relaxed the lowest few of each zone. A zone's state is the lowest that ended there. Any structure in which whole planes of the film had slid was set aside, even if lower, since these values are for the unfaulted film. PET-MAD then tried 32 bands between near minima, and 48 pushes of the atom. A top is the highest saddle that DFT converged on the lowest route that was found between two states, and was followed down on both sides. A route may begin at any site on the face whose depth is less than −0.8 Å, since moves along the face are taken to be easier. A lower state or route may exist, and a hop this near the face needn't have the bulk's barrier.", "known_errors": ["Our check against measurements, mostly quoted ones, had only lone atoms in pure metals, with no halogen and only two on a lattice site. It added the interstitials' zero-point energies. For the deepest H's energy against the enthalpy of solution in the bulk, in 14 cases (H), rev-vdW-DF2 was off by a mean 0.11 eV (24% of their mean size), and by 21% in the changes between them, which met our mark. The first figure is 42% in RPBE, 52% in BEEF-vdW and 23% in r²SCAN+rVV10. For the face's state against the deepest, beside the enthalpy of segregation, in 15 cases (C, S, Si and H), rev-vdW-DF2 was off by a mean 0.29 eV (23% of their mean size), and by 56% in the changes between them, which missed our mark. The first figure is 25% in RPBE, 25% in BEEF-vdW and 30% in r²SCAN+rVV10. Those on a lattice site were off by 0.70 eV (50%) and 0.75 eV (79%), against measurements that we had marked beforehand as weak.", "For the barriers against measured ones, most of which are of diffusion in the bulk and were set beside the inner hop's, in 15 cases (C, H, N and O), rev-vdW-DF2 was off by a mean 0.24 eV (18% of their mean size), and by 34% in the changes between them, which missed our mark. The first figure is 17% in RPBE, 19% in BEEF-vdW and 19% in r²SCAN+rVV10.", "In random samples, the differences between a case's states and tops moved by a mean 0.01 eV (1% of their mean size) and at most 0.10 eV, in 174 cases, with two more k-points each way in rev-vdW-DF2. Lone atoms' formation energies then moved by a mean 0.01 eV (1% of their mean size) and at most 0.14 eV, in 171 cases. The Bader charges' grid wasn't tested.", "Our DFT code, a second code with its own datasets, differed on the energies between states and tops by a mean 0.02 eV (1% of their mean size) and at most 0.14 eV, in 122 cases, and in r²SCAN+rVV10 by a mean 0.02 eV (1% of their mean size) and at most 0.15 eV, in 122 cases. It didn't repeat the formation energies.", "On lattice sites, a larger slab moved those differences in rev-vdW-DF2 by a mean 0.11 eV (13% of their mean size) and at most 0.53 eV, in 18 cases, and the formation energies by a mean 0.09 eV (5% of their mean size) and at most 0.59 eV, in 20 cases.", "Between the atoms, a larger slab moved those differences in rev-vdW-DF2 by a mean 0.08 eV (4% of their mean size) and at most 0.37 eV, in 9 cases, and the formation energies by a mean 0.05 eV (4% of their mean size) and at most 0.20 eV, in 9 cases.", "With three times the starts, on the same potential, 1 of 119 states and 1 of 15 tops were new or over 0.05 eV lower."], "states": {"on the face": {"formation_energy_eV": {"from": "BH3 less 3/2 H2, in the gas", "rev-vdW-DF2": -0.73, "RPBE": -0.49, "BEEF-vdW": -0.5, "r²SCAN+rVV10": -0.61, "range": "0.24 eV, 41% of their mean size", "signs": "agree"}, "in_rev-vdW-DF2": {"depth_Å": -0.72, "height_over_the_clean_face's_outermost_atoms_Å": 0.2, "nearest_neighbours_Å": {"Si": [1.95, 1.99, 2.01], "Ti": [2.25, 2.36]}, "bader_charge_e": -1.85, "largest_move_of_a_film_atom_Å": 1.08, "strain_energy_of_the_film_without_its_guests_on_the_structures_mesh_eV": 1.08, "wavenumbers_cm-1": "360 567 752", "it_and_its_neighbours_Å": "B 0.00 0.00 0.20; Si -1.81 0.28 -0.47; Si 1.93 0.49 0.23; Si -0.76 -1.85 0.29; Ti -0.01 1.95 -0.93; Ti 0.69 -1.00 -1.83"}}, "shallow": {"formation_energy_eV": {"from": "BH3 less 3/2 H2, in the gas", "rev-vdW-DF2": -0.6, "RPBE": -0.3, "BEEF-vdW": -0.41, "r²SCAN+rVV10": -0.5, "range": "0.30 eV, 66% of their mean size", "signs": "agree"}, "energy_over_that_on_the_face_eV": {"rev-vdW-DF2": 0.13, "RPBE": 0.19, "BEEF-vdW": 0.1, "r²SCAN+rVV10": 0.11, "range": "0.09 eV, 68% of their mean size", "signs": "agree"}, "in_rev-vdW-DF2": {"depth_Å": 1.79, "height_over_the_clean_face's_outermost_atoms_Å": -2.16, "nearest_neighbours_Å": {"Si": [1.99, 2.08, 2.08, 2.09]}, "bader_charge_e": -1.78, "largest_move_of_a_film_atom_Å": 0.53, "strain_energy_of_the_film_without_its_guests_on_the_structures_mesh_eV": 1.06, "wavenumbers_cm-1": "423 478 628", "it_and_its_neighbours_Å": "B 0.00 0.00 -2.16; Si 0.96 1.31 -3.31; Si -1.62 0.05 -3.46; Si 0.10 0.26 -0.09; Si 0.06 -2.08 -2.31"}}, "deep": {"formation_energy_eV": {"from": "BH3 less 3/2 H2, in the gas", "rev-vdW-DF2": -0.22, "RPBE": 0.04, "BEEF-vdW": -0.03, "r²SCAN+rVV10": -0.15, "range": "0.26 eV, 236% of their mean size", "signs": "differ"}, "energy_over_that_on_the_face_eV": {"rev-vdW-DF2": 0.51, "RPBE": 0.54, "BEEF-vdW": 0.47, "r²SCAN+rVV10": 0.46, "range": "0.08 eV, 16% of their mean size", "signs": "agree"}, "in_rev-vdW-DF2": {"depth_Å": 2.59, "height_over_the_clean_face's_outermost_atoms_Å": -3.29, "nearest_neighbours_Å": {"Si": [1.99, 2.0, 2.02, 2.02]}, "bader_charge_e": -2.0, "largest_move_of_a_film_atom_Å": 0.37, "strain_energy_of_the_film_without_its_guests_on_the_structures_mesh_eV": 1.21, "wavenumbers_cm-1": "452 616 628", "it_and_its_neighbours_Å": "B 0.00 0.00 -3.29; Si -1.50 0.19 -4.60; Si 0.04 -1.98 -3.02; Si 1.98 0.39 -3.36; Si -0.55 1.59 -2.17"}}}, "barriers": {"rates": "By transition-state theory for one atom, at kT/h over the highest in free energy of the top and the two states, with no tunnelling or count of equivalent paths. Only that atom vibrates, harmonically and as in rev-vdW-DF2, with modes under 50 cm⁻¹ raised to that. At a top it has the two modes across its own motion.", "°C": [200, 300, 400], "from the face to the shallow state": {"route": "PET-MAD's route has 2 saddles, of which DFT tried the highest 1.", "inward": {"barrier_eV": {"rev-vdW-DF2": 0.86, "RPBE": 0.91, "BEEF-vdW": 0.9, "r²SCAN+rVV10": 0.94, "range": "0.08 eV, 9% of their mean size"}, "rev-vdW-DF2_zero_point_change_to_the_top_eV": -0.03, "rev-vdW-DF2_prefactor_at_300_°C_per_s": "7.7e+12", "log10_rate_constant_per_s": {"rev-vdW-DF2": [4.0, 5.6, 6.7], "RPBE": [3.5, 5.1, 6.3], "BEEF-vdW": [3.6, 5.2, 6.4], "r²SCAN+rVV10": [3.1, 4.8, 6.1], "range": [0.9, 0.8, 0.6]}}, "outward": {"barrier_eV": {"rev-vdW-DF2": 0.73, "RPBE": 0.72, "BEEF-vdW": 0.8, "r²SCAN+rVV10": 0.83, "range": "0.11 eV, 14% of their mean size"}, "rev-vdW-DF2_zero_point_change_to_the_top_eV": -0.02, "rev-vdW-DF2_prefactor_at_300_°C_per_s": "7.3e+12", "log10_rate_constant_per_s": {"rev-vdW-DF2": [5.3, 6.6, 7.6], "RPBE": [5.4, 6.7, 7.7], "BEEF-vdW": [4.5, 6.0, 7.0], "r²SCAN+rVV10": [4.2, 5.7, 6.8], "range": [1.2, 1.0, 0.9]}}, "top_in_rev-vdW-DF2": {"depth_Å": -0.11, "height_over_the_clean_face's_outermost_atoms_Å": -0.38, "nearest_neighbours_Å": {"Si": [1.99, 2.02], "Ti": [2.17, 2.22]}, "bader_charge_e": -1.39, "largest_move_of_a_film_atom_Å": 1.51, "strain_energy_of_the_film_without_its_guests_on_the_structures_mesh_eV": 1.66, "wavenumbers_cm-1": "494 708", "it_and_its_neighbours_Å": "B 0.00 0.00 -0.38; Si -1.51 1.04 0.39; Si -0.62 -1.89 -0.07; Ti 0.65 1.99 -0.95; Ti 1.39 -1.02 -1.78"}, "minima_on_its_two_sides_in_rev-vdW-DF2": {"outer": {"is": "on the face", "depth_Å": -0.73, "eV_against_the_top_on_the_structures_mesh": -0.88}, "inner": {"is": "shallow", "depth_Å": 1.08, "eV_against_the_top_on_the_structures_mesh": -0.42}}}, "from the shallow state to the deep state": {"route": "PET-MAD's route has 3 saddles, of which DFT tried the highest 3. DFT tried the tops of 3 routes.", "inward": {"barrier_eV": {"rev-vdW-DF2": 1.41, "RPBE": 1.36, "BEEF-vdW": 1.46, "r²SCAN+rVV10": 1.49, "range": "0.13 eV, 9% of their mean size"}, "rev-vdW-DF2_zero_point_change_to_the_top_eV": -0.02, "rev-vdW-DF2_prefactor_at_300_°C_per_s": "8.4e+12", "log10_rate_constant_per_s": {"rev-vdW-DF2": [-1.8, 0.8, 2.6], "RPBE": [-1.4, 1.1, 2.9], "BEEF-vdW": [-2.4, 0.3, 2.2], "r²SCAN+rVV10": [-2.7, 0.1, 2.0], "range": [1.3, 1.0, 0.9]}}, "outward": {"barrier_eV": {"rev-vdW-DF2": 1.03, "RPBE": 1.02, "BEEF-vdW": 1.08, "r²SCAN+rVV10": 1.14, "range": "0.12 eV, 11% of their mean size"}, "rev-vdW-DF2_zero_point_change_to_the_top_eV": -0.03, "rev-vdW-DF2_prefactor_at_300_°C_per_s": "9.8e+12", "log10_rate_constant_per_s": {"rev-vdW-DF2": [2.3, 4.2, 5.6], "RPBE": [2.4, 4.3, 5.6], "BEEF-vdW": [1.8, 3.8, 5.2], "r²SCAN+rVV10": [1.2, 3.3, 4.8], "range": [1.2, 1.0, 0.8]}}, "top_in_rev-vdW-DF2": {"depth_Å": 1.71, "height_over_the_clean_face's_outermost_atoms_Å": -2.53, "nearest_neighbours_Å": {"Si": [1.91, 2.2, 2.36], "Ti": [2.07, 2.36, 2.43]}, "bader_charge_e": -1.36, "largest_move_of_a_film_atom_Å": 0.64, "strain_energy_of_the_film_without_its_guests_on_the_structures_mesh_eV": 1.41, "wavenumbers_cm-1": "366 779", "it_and_its_neighbours_Å": "B 0.00 0.00 -2.53; Si -0.80 1.50 -3.39; Ti 1.20 -1.12 -1.26; Si -1.19 -1.84 -2.26; Ti -0.60 -0.85 -4.64; Si -1.21 0.14 -0.50; Ti 0.36 1.94 -1.12"}, "minima_on_its_two_sides_in_rev-vdW-DF2": {"outer": {"is": "shallow", "depth_Å": 1.8, "eV_against_the_top_on_the_structures_mesh": -1.4}, "inner": {"is": "shallow", "depth_Å": 1.9, "eV_against_the_top_on_the_structures_mesh": -0.28}}}}, "run_times": ["rev-vdW-DF2 single points on a crystal at several volumes in VASP (6 atoms): 784 s on 16 vCPUs (AMD EPYC).", "RPBE single points on a crystal at several volumes in VASP (6 atoms): 281 s on 16 vCPUs (AMD EPYC).", "BEEF-vdW single points on a crystal at several volumes in VASP (6 atoms): 917 s on 16 vCPUs (AMD EPYC).", "r²SCAN+rVV10 single points on a crystal at several volumes in VASP (6 atoms): 1,004 s on 16 vCPUs (AMD EPYC).", "a search with the learned potential PET-MAD, 6 runs (54 to 55 atoms): 5 to 2,159 s each on 16 vCPUs (AMD EPYC, Intel Xeon).", "rev-vdW-DF2 relaxation of a slab in VASP, with the learned potential PET-MAD choosing the steps, 12 runs (54 to 55 atoms): 412 to 761 s each on 16 vCPUs (AMD EPYC, Intel Xeon).", "rev-vdW-DF2 single point on a slab in VASP, with Bader's charges by critic2, 7 runs (54 to 55 atoms): 540 to 729 s each on 16 vCPUs (AMD EPYC, Intel Xeon).", "RPBE, BEEF-vdW and r²SCAN+rVV10 single points on a slab in VASP, 6 runs (54 to 55 atoms): 1,650 to 4,555 s each on 16 vCPUs (AMD EPYC).", "rev-vdW-DF2 test for spin in VASP (54 atoms): 1,102 s on 16 vCPUs (AMD EPYC).", "rev-vdW-DF2 test for spin, force constants of a guest, and single point without it in VASP, 5 runs (55 atoms): 1,066 to 1,808 s each on 16 vCPUs (AMD EPYC, Intel Xeon).", "rev-vdW-DF2 search for a saddle in VASP, with the learned potential PET-MAD choosing the steps, 6 runs (55 atoms): 781 to 979 s each on 16 vCPUs (AMD EPYC, Intel Xeon).", "rev-vdW-DF2 relaxations from a saddle's two sides in VASP, with the learned potential PET-MAD choosing the steps, 2 runs (55 atoms): 1,721 to 2,446 s each on 16 vCPUs (AMD EPYC).", "rev-vdW-DF2 band between two minima in VASP, with the learned potential PET-MAD choosing the steps (55 atoms): 6,957 s on 32 vCPUs (AMD EPYC).", "rev-vdW-DF2 relaxation of a molecule, and its single points in four functionals, in VASP, 2 runs (2 to 4 atoms): 132 to 462 s each on 16 vCPUs (AMD EPYC)."]}